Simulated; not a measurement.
{"formula": "ScMnRu", "space_group": "Imma", "property": "altermagnetism and spin splitting", "method": {"name": "r²SCAN", "program": "The DFT code and BoltzTraP2 26.3.1", "known_error": "Its classing of a given order agreed with a second analysis for all 137 antiferromagnets in our tests, and r²SCAN overstated the largest splitting by 40% in the one metal that we set against photoemission (Yang et al., arXiv:2405.12575)."}, "notes": ["The remaining notes are on the crystal's structure and ground state.", "r²SCAN can give a metal moments that are too large, or that the real one lacks, and can choose the wrong order.", "r²SCAN's large moments on Mn made several metals' volumes over 5% too large in our tests."], "structure": {"cell": {"a": 5.005, "b": 5.245, "c": 7.39}, "sites": [["Sc", "4e", 0, 0.25, 0.6262], ["Mn", "4c", 0.25, 0.25, 0.25], ["Ru", "4a", 0, 0, 0]], "relaxed_in": "r²SCAN", "starting_structure": "a calculated one from the Alexandria database"}, "values": {"is_altermagnet": true, "largest_spin_moment_within_a_sphere_μB": 3.34, "wave_type": "d", "mean_splitting_in_the_top_1_eV_of_filled_states_eV": 0.16, "mean_splitting_in_the_bottom_1_eV_of_empty_states_eV": 0.22, "largest_splitting_in_those_filled_states_eV": 1.502, "largest_spin_polarisation_of_a_current_percent": 27, "is_clearly_below_other_sorts_of_order": null, "best_other_order_less_best_altermagnet_meV_per_magnetic_atom": 77}, "ground_state": {"method": "r²SCAN", "program": "dft", "energy_above_hull_meV_per_atom": 6, "magnetic_order": "antiferromagnetic"}, "notes_on_the_results": {"notes": ["In the calculated order, spins are opposed in all of the Mn–Mn pairs at 2.50 Å. The real crystal's pattern can be another.", "It is an altermagnet, of d-wave type. No translation or inversion takes one spin's atoms to the other's, but a twofold rotation does. So the two spins' bands are split, with a sign that changes across two surfaces through Γ. Of the orders that were searched, the best that isn't an altermagnet lies 137 meV per Mn higher. That compares the best order of each sort on the structure and k-points of the search's rougher runs, and so leaves out what each gains by relaxing. An order that alternates from cell to cell is no altermagnet. For each of the 4 distinct ways to double the cell, the one that is most like this order was also run, with no atom moved from this order's own relaxed structure. The lowest of those, which alternates across the (011) planes, lies 77 meV per Mn higher. The energy that is given for the best other order counts the lowest of the doubled cells too.", "The splittings leave out spin–orbit coupling, and are between each band and the same band of the other spin at its k-point. A mean splitting is over a mesh of 1,009 k-points that is skewed to keep off the planes where symmetry allows no splitting. The largest splitting found in the top 1 eV of the filled states is 1.50 eV, between −1.85 and −0.34 eV from the Fermi level, at the zone-boundary point k = (0.5, 0, 0.5). Bands are paired in order of energy, which understates a splitting where they cross. By BoltzTraP2, at 300 K and with one relaxation time for both spins, a current is polarised by up to 27%, one way roughly along [2 0 1] and the other way roughly along [2 0 −1]. Here k is in the reciprocal axes of the conventional cell."]}, "run_times": {"this_property": ["r²SCAN single point with band energies (6 atoms, 10×10×10 k-mesh, bands at 504 k-points, spin-polarised): 26 s on 16 vCPUs (AMD EPYC).", "BoltzTraP2, band interpolation and Boltzmann transport for one spin (6 atoms, 8 bands, 595 irreducible k-points): 4 s on 16 vCPUs (AMD EPYC).", "r²SCAN single point, 2 runs (spin-polarised): 20 s (6 atoms, 384 k-points) and 27 s (12 atoms, 192 k-points) on 4 vCPUs (AMD EPYC).", "r²SCAN single point, 3 runs (12 atoms, 192 k-points, spin-polarised): 16 to 24 s each on 16 vCPUs (AMD EPYC), summing to 62 s.", "Together these used 28 vCPU-minutes."]}}